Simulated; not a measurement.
{"material": "amorphous SiO₂/largely crystalline HfO₂ with an oxide layer of 50% Hg and 50% La", "family": "dipole layers between amorphous silica and largely crystalline hafnia", "design": {"dopant": "La", "codopant": "Hg", "share": 50}, "added_cations_1e14_per_cm2": {"Hg": 3.63, "La": 3.63}, "method": "Learned potentials made this structure. NEP89 quenched the two films, and PET-MAD relaxed them, and then, with every mass set to 25 u, melted the middle of the stack at 5000 K, held it at 3200 K for 4.5 ps, cooled it to 1400 K in 9 ps and then to 100 K, and relaxed it. r²SCAN at 500 eV (PAW, Γ point, dipole correction) then relaxed it for up to 12 steps, towards 0.12 eV/Å. Atoms tagged 0 stayed where the potentials put them, and those tagged 2 moved as one body. The undoped stacks' and crystalline oxides' values were calculated beforehand in the DFT code, with the same PAW files. A threshold shift is the vacuum step of a blank, which is the same stack with a layer of HfO₂, less this stack's.", "check_against_measurements": "This method missed its check: for six elements, differences between mean shifts were 0.32 V off, where 0.25 was allowed and predicting no change gives 0.44. That supports a large change's direction, and not its size. The other quantities are unchecked. No measured shift was compared for Hg.", "limits": "There is no silicon channel, gate metal or fixed charge, and the layer was put at the interface by hand. The potentials have no explicit long-range electrostatics. PET-MAD's energies favour large dipoles more than r²SCAN's do, so it probably exaggerates differences between layers. The slab's free faces can set its gap. The melt's height is fixed by an assumed volume for each oxide, which the added thickness mostly repeats.", "note": "This is one small glass. Its step scatters from glass to glass by 0.6 to 1.2 V, depending on the layer, so only the mean of many is a prediction. A state's shares are as the DFT code divides it among the atoms, and another division would give other shares.", "zero_of_the_shifts": "The blank only adds HfO₂ to HfO₂, which should shift nothing, yet its vacuum step lies 0.26 ± 0.05 V from that of the stack with no layer, for an unknown cause. So the zero of these shifts is unsure by about that much, and those from the blank were mostly more negative than the measured ones.", "left_out_of_the_mean_because": "the gap was under 0.2 eV", "r2SCAN": {"vacuum_step_hafnia_less_silica_eV": -0.648, "slab_gap_eV": 0.022, "highest_filled_state_shares": {"O": 0.96, "Si": 0.0, "Hf": 0.04, "La": 0.0, "Hg": 0.0}, "lowest_empty_state_shares": {"O": 0.96, "Si": 0.0, "Hf": 0.03, "La": 0.01, "Hg": 0.0}, "threshold_shift_V": -1.042, "largest_force_left_eV_per_angstrom": 0.595, "dopants": {"Hg": {"effective_coordination_number": 1.75, "oxygen_bond_angstrom": 2.064, "share_of_its_oxygens_on_Si": 0.71, "share_of_its_oxygens_on_Hf": 0.43}, "La": {"effective_coordination_number": 5.35, "oxygen_bond_angstrom": 2.453, "share_of_its_oxygens_on_Si": 0.38, "share_of_its_oxygens_on_Hf": 0.76}}, "Si_O_Si_bridges": 42, "oxygens_on_one_Si": 13, "O_O_bonds": 0}, "structure_from_the_learned_potentials": {"cell_angstrom": [10.5, 10.5, 29.0], "elements": "O O O O O O O O O Si O O Si Si O Si Si Si O O O O O O O Si O O O O O Si O O O O O O O O O O Si Si Si O Si O O O Si O O O Si Si O O Si Si Si O Si O Si Si O O Si O Si Si O Hf O O O O O O O Hf Hf O O O Hf Hf O Hf O O O Hf Hf O Hf O O O Hf O O O O O O Hf O O O O Hf O O Hf O Hf Hf O O O O Hf O Hf O O O O O Hf O Hf Hf O Hf Hf O Hf O Hf O O La O O Hg O O O O La O La O O Hg O Hg La Hg", "tags": "100100010010101110101101110110001101111000110010000000101110111110110000222121121221112121122211111112121211212221111122122112111222221221222122111111111111111111", "positions_angstrom": [[2.6, 2.515, 9.998], [7.977, 2.748, 6.726], [0.426, 9.484, 7.308], [5.513, 1.349, 14.352], [2.584, 2.646, 5.598], [4.185, 0.449, 6.059], [9.515, 9.741, 5.121], [1.809, 5.694, 9.857], [2.039, 4.202, 7.624], [7.746, 1.691, 7.921], [5.286, 3.864, 13.382], [6.371, 1.012, 7.464], [2.665, 1.02, 9.332], [0.568, 9.525, 5.681], [0.594, 1.94, 13.236], [5.307, 5.081, 9.527], [1.349, 5.403, 11.452], [9.56, 9.828, 8.096], [6.753, 9.762, 9.898], [1.297, 8.131, 5.184], [8.474, 6.165, 9.977], [4.244, 0.551, 9.561], [8.597, 4.931, 5.484], [8.634, 8.276, 11.626], [7.638, 2.123, 9.524], [3.556, 3.198, 11.101], [0.085, 3.268, 6.096], [2.93, 7.099, 15.029], [5.718, 6.313, 10.498], [8.351, 9.051, 7.34], [9.152, 0.88, 7.926], [5.559, 10.349, 6.717], [9.925, 4.131, 13.94], [0.089, 6.57, 11.403], [2.138, 6.81, 7.36], [1.619, 0.034, 10.01], [9.416, 9.356, 9.601], [8.779, 2.866, 11.949], [2.921, 4.49, 11.851], [9.245, 4.48, 8.068], [2.243, 1.184, 7.75], [7.773, 6.522, 7.435], [8.992, 6.677, 11.43], [5.133, 7.549, 11.394], [9.147, 3.828, 6.56], [1.614, 5.299, 5.301], [8.859, 3.115, 16.632], [8.038, 7.598, 5.098], [1.598, 0.23, 5.348], [6.657, 4.666, 8.695], [1.607, 3.85, 6.106], [4.051, 5.562, 8.618], [10.165, 6.702, 6.464], [6.602, 9.758, 5.577], [7.807, 1.852, 11.144], [1.216, 6.734, 6.025], [3.864, 2.061, 12.246], [5.077, 9.266, 16.639], [5.151, 9.698, 9.51], [2.69, 1.112, 6.181], [10.228, 3.213, 12.664], [4.248, 6.917, 12.561], [8.184, 9.502, 10.668], [4.37, 8.545, 10.337], [5.291, 2.256, 13.054], [8.066, 5.465, 8.616], [4.886, 3.746, 10.34], [8.461, 0.39, 11.45], [8.619, 6.443, 6.062], [5.19, 9.317, 7.949], [2.451, 5.576, 8.372], [8.099, 9.102, 5.728], [5.51, 3.999, 22.084], [4.04, 7.499, 23.472], [2.745, 2.252, 23.847], [6.856, 0.486, 17.954], [5.187, 9.249, 23.897], [9.091, 4.731, 16.365], [9.513, 2.091, 20.322], [8.04, 4.0, 21.894], [3.443, 5.6, 17.955], [6.627, 5.749, 22.375], [1.376, 2.252, 22.372], [3.366, 0.172, 15.457], [2.728, 8.541, 18.081], [0.678, 6.916, 17.289], [1.377, 9.251, 22.369], [2.96, 8.773, 16.132], [10.438, 2.249, 23.898], [5.635, 9.561, 18.649], [8.855, 5.45, 19.419], [2.746, 9.254, 23.844], [2.744, 5.755, 23.845], [4.04, 0.499, 23.474], [4.537, 4.462, 16.899], [7.182, 9.361, 20.167], [5.107, 0.901, 16.311], [4.341, 9.276, 20.134], [6.549, 5.798, 20.32], [10.233, 2.211, 16.499], [0.618, 9.121, 18.183], [2.79, 7.501, 21.887], [1.51, 5.979, 20.255], [5.185, 5.748, 23.897], [1.738, 1.994, 20.22], [7.995, 5.752, 23.851], [6.719, 2.239, 20.267], [7.362, 4.01, 19.541], [0.26, 4.002, 22.085], [9.699, 0.107, 18.58], [0.261, 7.501, 22.084], [10.439, 9.251, 23.897], [9.291, 7.5, 23.477], [4.33, 0.643, 18.331], [0.779, 3.95, 18.178], [0.269, 2.075, 18.776], [6.108, 4.256, 18.049], [2.845, 0.304, 19.695], [4.039, 3.998, 23.475], [8.04, 0.501, 21.892], [7.62, 2.705, 15.68], [7.996, 2.253, 23.852], [8.042, 7.5, 21.893], [3.714, 5.426, 13.827], [5.247, 5.504, 15.329], [6.628, 2.251, 22.377], [2.583, 4.26, 15.075], [1.454, 9.371, 20.157], [6.493, 7.622, 18.348], [2.79, 0.501, 21.888], [5.512, 0.501, 22.085], [9.293, 0.499, 23.476], [0.262, 0.501, 22.081], [1.375, 5.752, 22.371], [7.927, 7.335, 19.767], [5.187, 2.25, 23.902], [6.628, 9.25, 22.374], [8.128, 0.797, 19.647], [5.514, 7.5, 22.084], [9.29, 4.0, 23.478], [7.996, 9.253, 23.85], [0.248, 5.727, 18.797], [2.788, 4.001, 21.89], [10.437, 5.751, 23.899], [7.468, 4.563, 14.352], [9.686, 7.878, 19.086], [1.053, 9.354, 16.171], [6.874, 7.587, 16.275], [6.193, 8.558, 12.058], [4.02, 2.555, 16.533], [1.63, 0.661, 18.045], [0.48, 4.022, 11.49], [3.618, 6.971, 19.714], [8.21, 5.993, 12.656], [1.792, 1.827, 15.548], [1.73, 6.048, 13.012], [6.405, 1.929, 11.913], [1.234, 0.231, 12.103], [8.538, 2.84, 18.23], [1.734, 8.273, 12.852], [0.72, 5.617, 15.374], [7.071, 7.986, 13.8]]}, "structure_after_r2SCAN": {"cell_angstrom": [10.5, 10.5, 29.0], "elements": "O O O O O O O O O Si O O Si Si O Si Si Si O O O O O O O Si O O O O O Si O O O O O O O O O O Si Si Si O Si O O O Si O O O Si Si O O Si Si Si O Si O Si Si O O Si O Si Si O Hf O O O O O O O Hf Hf O O O Hf Hf O Hf O O O Hf Hf O Hf O O O Hf O O O O O O Hf O O O O Hf O O Hf O Hf Hf O O O O Hf O Hf O O O O O Hf O Hf Hf O Hf Hf O Hf O Hf O O La O O Hg O O O O La O La O O Hg O Hg La Hg", "tags": "100100010010101110101101110110001101111000110010000000101110111110110000222121121221112121122211111112121211212221111122122112111222221221222122111111111111111111", "positions_angstrom": [[2.415, 2.344, 9.947], [7.977, 2.748, 6.726], [0.426, 9.484, 7.308], [5.216, 1.29, 14.296], [2.584, 2.646, 5.598], [4.185, 0.449, 6.059], [9.515, 9.741, 5.121], [1.733, 5.672, 9.809], [2.039, 4.202, 7.624], [7.746, 1.691, 7.921], [4.98, 3.764, 13.213], [6.371, 1.012, 7.464], [2.65, 0.876, 9.276], [0.568, 9.525, 5.681], [0.208, 1.95, 13.03], [5.266, 4.972, 9.51], [1.208, 5.362, 11.336], [9.56, 9.828, 8.096], [6.698, 9.764, 9.983], [1.297, 8.131, 5.184], [8.431, 6.176, 10.018], [4.195, 0.452, 9.589], [8.597, 4.931, 5.484], [8.524, 8.387, 11.633], [7.568, 2.159, 9.505], [3.45, 3.049, 10.951], [0.085, 3.268, 6.096], [1.921, 7.945, 14.626], [5.552, 6.06, 10.68], [8.351, 9.051, 7.34], [9.152, 0.88, 7.926], [5.559, 10.349, 6.717], [9.802, 4.046, 14.047], [0.146, 6.871, 11.208], [2.138, 6.81, 7.36], [1.623, -0.17, 9.985], [9.43, 9.395, 9.616], [8.43, 3.054, 11.962], [2.729, 4.307, 11.67], [9.245, 4.48, 8.068], [2.243, 1.184, 7.75], [7.773, 6.522, 7.435], [8.991, 6.826, 11.411], [4.906, 7.407, 11.365], [9.147, 3.828, 6.56], [1.614, 5.299, 5.301], [8.188, 3.542, 16.572], [8.038, 7.598, 5.098], [1.598, 0.23, 5.348], [6.657, 4.666, 8.695], [1.607, 3.85, 6.106], [4.051, 5.562, 8.618], [10.165, 6.702, 6.464], [6.602, 9.758, 5.577], [7.64, 1.909, 11.115], [1.216, 6.734, 6.025], [3.704, 1.904, 12.087], [4.336, 9.66, 16.585], [5.129, 9.611, 9.512], [2.69, 1.112, 6.181], [9.907, 3.352, 12.617], [3.769, 6.924, 12.38], [8.178, 9.604, 10.642], [4.328, 8.396, 10.209], [5.073, 2.133, 12.963], [8.066, 5.465, 8.616], [4.768, 3.569, 10.166], [8.47, 0.52, 11.386], [8.619, 6.443, 6.062], [5.19, 9.317, 7.949], [2.451, 5.576, 8.372], [8.099, 9.102, 5.728], [4.69, 4.49, 21.945], [3.221, 7.991, 23.333], [1.925, 2.744, 23.708], [6.095, 0.935, 17.804], [4.367, 9.74, 23.758], [8.457, 5.118, 16.143], [8.791, 2.546, 20.248], [7.22, 4.492, 21.755], [2.853, 6.216, 17.551], [5.807, 6.24, 22.236], [0.556, 2.743, 22.233], [2.765, 0.66, 15.324], [1.899, 9.078, 17.995], [-0.035, 7.424, 17.046], [0.557, 9.742, 22.23], [2.268, 9.359, 16.039], [9.618, 2.74, 23.759], [4.851, 9.984, 18.566], [8.071, 5.963, 19.269], [1.926, 9.745, 23.705], [1.924, 6.246, 23.706], [3.22, 0.99, 23.335], [3.953, 4.944, 16.607], [6.408, 9.861, 20.026], [4.586, 1.31, 16.244], [3.53, 9.672, 20.007], [5.749, 6.301, 20.192], [9.52, 2.59, 16.526], [-0.165, 9.645, 18.049], [1.97, 7.992, 21.748], [0.709, 6.478, 20.051], [4.365, 6.24, 23.758], [1.005, 2.524, 20.096], [7.175, 6.243, 23.712], [5.979, 2.722, 20.117], [6.58, 4.544, 19.447], [-0.56, 4.493, 21.946], [8.938, 0.646, 18.485], [-0.559, 7.993, 21.945], [9.619, 9.742, 23.758], [8.471, 7.992, 23.338], [3.58, 1.073, 18.243], [0.036, 4.511, 17.992], [-0.474, 2.617, 18.674], [5.445, 4.804, 17.894], [2.1, 0.759, 19.603], [3.219, 4.49, 23.336], [7.221, 0.992, 21.754], [6.987, 3.071, 15.6], [7.177, 2.744, 23.713], [7.222, 7.991, 21.754], [3.425, 5.212, 13.503], [4.797, 5.756, 14.942], [5.808, 2.742, 22.238], [2.277, 4.68, 15.05], [0.598, 9.917, 20.018], [5.736, 8.07, 18.281], [1.97, 0.992, 21.749], [4.692, 0.992, 21.946], [8.473, 0.991, 23.337], [-0.558, 0.992, 21.942], [0.556, 6.244, 22.232], [7.164, 7.816, 19.675], [4.367, 2.741, 23.763], [5.808, 9.742, 22.235], [7.316, 1.258, 19.536], [4.694, 7.991, 21.945], [8.47, 4.491, 23.34], [7.176, 9.744, 23.711], [-0.571, 6.297, 18.607], [1.968, 4.492, 21.751], [9.618, 6.242, 23.76], [7.084, 4.796, 14.117], [8.895, 8.361, 18.864], [0.388, 10.108, 16.081], [6.543, 8.06, 16.383], [6.005, 8.309, 12.069], [3.592, 2.98, 16.399], [0.898, 1.212, 17.973], [0.123, 4.15, 11.393], [2.854, 7.366, 19.552], [8.523, 6.129, 12.782], [1.09, 2.137, 15.572], [1.472, 5.808, 12.902], [6.244, 1.795, 11.885], [0.849, 0.809, 11.527], [7.823, 3.369, 18.18], [1.392, 8.114, 12.656], [0.29, 5.946, 15.266], [6.774, 8.216, 13.917]]}, "run_times": ["melt and quench of 2 cells with the learned potential PET-MAD, 64 runs (162 atoms): 2,483 to 5,645 s each on 4 vCPUs (AMD EPYC, Intel Xeon).", "r²SCAN relaxation, 117 runs (162 atoms): 129 to 1,489 s each on 16 vCPUs (AMD EPYC, Intel Xeon).", "HSE06 single point, 3 runs (162 atoms): 426 to 849 s each on 16 vCPUs (AMD EPYC, Intel Xeon)."]}